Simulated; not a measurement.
{"formula": "Rb2Zn3PdF12", "space_group": "R-3m", "property": "spin–orbit splittings at the band edges", "method": {"name": "r²SCAN with spin–orbit coupling", "program": "dft", "known_error": "In our tests on 11 semiconductors with no atom heavier than tellurium, r²SCAN's split-off energies were typically 5% under the measured ones (in Carrier and Wei, arXiv:cond-mat/0403409), while its gaps are usually too narrow, and its spin splittings have had only one test against measurement (Sakano et al., arXiv:1205.3005)."}, "notes": ["The bands, and so the gap, were made self-consistent with spin–orbit coupling, with no atom moved.", "The crystal has an inversion, which with time reversal keeps every level twofold, so no band's spins are split.", "Coordinates of k are in the reciprocal axes of the conventional cell.", "The remaining notes are on the crystal's structure and ground state.", "In our tests on compounds of Rh, Ir, Pd, Pt or Au with oxygen or a halogen, the gap in r²SCAN was typically 30 to 50% narrower than HSE06's, which may itself be too wide."], "values": {"r²SCAN_gap_without_the_coupling_eV": 1.1, "r²SCAN_gap_with_the_coupling_eV": 1.11, "valence_top_at": "Γ", "conduction_bottom_at": "near k = (0.33, 0, 1.08)", "valence_spin_splitting_meV": 0, "valence_spin_splitting_coefficient_α_eV_Å": 0, "conduction_spin_splitting_meV": 0, "conduction_spin_splitting_coefficient_α_eV_Å": 0}, "structure": {"cell": {"a": 7.228, "c": 18.707}, "sites": [["Rb", "6c", 0, 0, 0.3964], ["Zn", "9d", 0.5, 0, 0.5], ["Pd", "3a", 0, 0, 0], ["F", "18h", 0.1284, 0.8716, 0.9438], ["F", "18h", 0.1331, 0.8669, 0.191]], "relaxed_in": "r²SCAN", "starting_structure": "a calculated one from the Alexandria database"}, "ground_state": {"method": "r²SCAN", "program": "dft", "energy_above_hull_meV_per_atom": 50, "magnetic_order": "none"}, "notes_on_the_results": {"notes": ["Without the coupling, neither edge is a threefold level that lies clear of the other bands, so no split-off energy is given."]}, "run_times": {"this_property": ["r²SCAN+SOC single point with band energies (18 atoms, 50 k-points, with a search for the band edges over many further k-points): 18 s on 16 vCPUs (Intel Xeon)."]}}